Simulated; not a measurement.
{"series": "Re on Sc's site in different crystals", "what_changes": "the host, in order of its band gap", "about": "These values are gathered from the members' own records, and the series may have further members that aren't given here. A pair of members is compared in the methods that have both. The methods disagree on it if two put it in opposite orders, each by more than any stated margin, and it's otherwise too close to tell if one is within that margin. Signs are counted likewise. A percentage is null where the mean size is within the margin. Agreement between methods doesn't show that they're right.", "quantities": [{"quantity": "the donor level, at which it stops being positive, in eV below the conduction-band bottom", "methods_and_checks": ["Each member is one guest atom in a supercell at one k-point, corrected for the cell's size, and usually by a larger cell in r²SCAN, which in narrow gaps has four. With VASP its structures were searched for in PBEsol and relaxed in r²SCAN, with rVV10 where that is named. The hybrids HSE06 and DD-RSH-CAM, in our DFT code, start mainly from those and from each other's, and r²SCAN's levels are set against HSE06's band edges, so the three aren't independent. Spin–orbit coupling is left out. Where an element has several sites, members may be on different ones. A value that isn't settled is left out, and the members' own records have further doubts. On 104 measured levels r²SCAN was 14% of the gap off on average, which passed our mark. It missed on 3d metals on a site and in Ge. On 105 measured levels HSE06 was 13% of the gap off on average, which passed our mark. It missed on 3d metals on a site, on interstitials and in Ge. On 98 measured levels DD-RSH-CAM was 16% of the gap off on average, which passed our mark. It missed on 3d metals on a site, on interstitials, in Ge, on single acceptors, on interstitial hydrogen and on 3d metals. The tests of the method as it's run here weren't blind: the calculation, and our rules for which values count, were refined after results on those cases had been seen, though nothing was fitted to them. In earlier blind tests against measurement, all three passed our mark on hydrogen and missed it on single donors, and r²SCAN passed it on 3d metals and missed it on single acceptors. A level in the gap is never negative, so the tally of signs says nothing here."], "members": [{"member": "Sc2O3 (Ia-3)", "r²SCAN": 1.46, "HSE06": 1.3, "DD-RSH-CAM": 1.97}, {"member": "ScAl7N8 (Cm)", "r²SCAN": 1.83, "HSE06": 1.9, "DD-RSH-CAM": 2.02}], "agreement": {"margin": 0.05, "all methods": {"on_each_member's_sign": {"agree": 2, "disagree": 0}, "on_each_pair's_order": {"agree": 0, "disagree": 0, "too_close_to_tell": 1}}, "HSE06 against r²SCAN": {"on_each_member's_sign": {"agree": 2, "disagree": 0}, "on_each_pair's_order": {"agree": 1, "disagree": 0}, "mean_difference": -0.045, "mean_absolute_difference_as_percent_of_the_mean_size": 7.0, "mean_absolute_difference_in_changes_between_members_as_percent_of_their_mean_size": 62.2}, "DD-RSH-CAM against r²SCAN": {"on_each_member's_sign": {"agree": 2, "disagree": 0}, "on_each_pair's_order": {"agree": 0, "disagree": 0, "too_close_to_tell": 1}, "mean_difference": 0.35, "mean_absolute_difference_as_percent_of_the_mean_size": 21.3, "mean_absolute_difference_in_changes_between_members_as_percent_of_their_mean_size": 86.5}}}, {"quantity": "the acceptor level, at which it turns negative, in eV above the valence-band top", "methods_and_checks": ["Each member is one guest atom in a supercell at one k-point, corrected for the cell's size, and usually by a larger cell in r²SCAN, which in narrow gaps has four. With VASP its structures were searched for in PBEsol and relaxed in r²SCAN, with rVV10 where that is named. The hybrids HSE06 and DD-RSH-CAM, in our DFT code, start mainly from those and from each other's, and r²SCAN's levels are set against HSE06's band edges, so the three aren't independent. Spin–orbit coupling is left out. Where an element has several sites, members may be on different ones. A value that isn't settled is left out, and the members' own records have further doubts. On 104 measured levels r²SCAN was 14% of the gap off on average, which passed our mark. It missed on 3d metals on a site and in Ge. On 105 measured levels HSE06 was 13% of the gap off on average, which passed our mark. It missed on 3d metals on a site, on interstitials and in Ge. On 98 measured levels DD-RSH-CAM was 16% of the gap off on average, which passed our mark. It missed on 3d metals on a site, on interstitials, in Ge, on single acceptors, on interstitial hydrogen and on 3d metals. The tests of the method as it's run here weren't blind: the calculation, and our rules for which values count, were refined after results on those cases had been seen, though nothing was fitted to them. In earlier blind tests against measurement, all three passed our mark on hydrogen and missed it on single donors, and r²SCAN passed it on 3d metals and missed it on single acceptors. A level in the gap is never negative, so the tally of signs says nothing here."], "members": [{"member": "Sc2O3 (Ia-3)", "r²SCAN": 5.02, "HSE06": 5.25, "DD-RSH-CAM": 6.23}, {"member": "ScAl7N8 (Cm)", "r²SCAN": 4.54, "HSE06": 4.47, "DD-RSH-CAM": 4.75}], "agreement": {"margin": 0.05, "all methods": {"on_each_member's_sign": {"agree": 2, "disagree": 0}, "on_each_pair's_order": {"agree": 1, "disagree": 0}}, "HSE06 against r²SCAN": {"on_each_member's_sign": {"agree": 2, "disagree": 0}, "on_each_pair's_order": {"agree": 1, "disagree": 0}, "mean_difference": 0.08, "mean_absolute_difference_as_percent_of_the_mean_size": 3.1, "mean_absolute_difference_in_changes_between_members_as_percent_of_their_mean_size": 62.5}, "DD-RSH-CAM against r²SCAN": {"on_each_member's_sign": {"agree": 2, "disagree": 0}, "on_each_pair's_order": {"agree": 1, "disagree": 0}, "mean_difference": 0.71, "mean_absolute_difference_as_percent_of_the_mean_size": 14.9, "mean_absolute_difference_in_changes_between_members_as_percent_of_their_mean_size": 208.3}}}, {"quantity": "formation energy from the elements at 0 K, with the Fermi level in mid-gap, in eV", "methods_and_checks": ["The guest comes from its element at 0 K, and any atom that it replaces returns to its own, so no compound limits their chemical potentials. The Fermi level is in the middle of HSE06's gap, and each method has its own lowest charge there. The elements have r²SCAN's structures and magnetic orders in each method, but for weak moments and moves worth under 0.05 eV, and any change that r²SCAN found in a larger supercell is added in each. Unless it's noted otherwise, the r²SCAN and rev-vdW-DF2 values are VASP's, shifted by our DFT code's difference from it on single points in r²SCAN. The HSE06 value comes from the same code and supercells as its levels, with no dispersion forces. The rev-vdW-DF2 value comes from single points in VASP on r²SCAN's structures and spins, at each charge within 0.5 eV of the lowest in r²SCAN. HSE06's and rev-vdW-DF2's formation energies haven't been checked against measurements."], "members": [{"member": "Sc2O3 (Ia-3)", "note": "HSE06's value rests on elemental Re and Sc, and a hybrid is poorly suited to a metal with partly filled d bands.", "r²SCAN": 6.44, "HSE06": 6.23, "rev-vdW-DF2": 6.81}, {"member": "ScAl7N8 (Cm)", "note": "The charge in mid-gap is +2 in r²SCAN, +1 in HSE06, +1 in rev-vdW-DF2. HSE06's value rests on elemental Re and Sc, and a hybrid is poorly suited to a metal with partly filled d bands.", "r²SCAN": 6.01, "HSE06": 6.09, "rev-vdW-DF2": 6.12}], "agreement": {"margin": 0.1, "all methods": {"on_each_member's_sign": {"agree": 2, "disagree": 0}, "on_each_pair's_order": {"agree": 1, "disagree": 0}}, "HSE06 against r²SCAN": {"on_each_member's_sign": {"agree": 2, "disagree": 0}, "on_each_pair's_order": {"agree": 1, "disagree": 0}, "mean_difference": -0.065, "mean_absolute_difference_as_percent_of_the_mean_size": 2.3, "mean_absolute_difference_in_changes_between_members_as_percent_of_their_mean_size": 67.4}, "rev-vdW-DF2 against r²SCAN": {"on_each_member's_sign": {"agree": 2, "disagree": 0}, "on_each_pair's_order": {"agree": 1, "disagree": 0}, "mean_difference": 0.24, "mean_absolute_difference_as_percent_of_the_mean_size": 3.9, "mean_absolute_difference_in_changes_between_members_as_percent_of_their_mean_size": 60.5}}}]}